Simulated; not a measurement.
{"formula": "CuInO2", "space_group": "R-3m", "property": "relaxed structure and ground state", "method": {"name": "BEEF-vdW", "program": "VASP 6.6.1", "in_general": "The crystal is relaxed with density functional theory in VASP, a plane-wave PAW code, using BEEF-vdW, a nonlocal van der Waals functional that was trained on molecules, solids and surfaces, with spin. DFT starts from a learned potential's guess (PET-MAD or PET-OMat) where that lies near the starting structure, and from the starting structure too where the guess goes far. A few collinear magnetic orders are tried wherever a moment survives, and the relaxation keeps the starting symmetry unless such an order lowers it. All this is at 0 K, for perfectly ordered crystals, without zero-point energy, spin–orbit coupling or a Hubbard U. VASP gives the energies, forces and stresses, and our own optimiser moves the atoms and the cell, with the stress corrected for the finite cutoff."}, "structure": {"cell": {"a": 3.371, "c": 17.608}, "sites": [["Cu", "3a", 0, 0, 0], ["In", "3b", 0, 0, 0.5], ["O", "6c", 0, 0, 0.1059]], "relaxed_in": "BEEF-vdW", "starting_structure": "a measured one from the Crystallography Open Database", "before_relaxation": {"space_group": "R-3m", "cell": {"a": 3.292, "c": 17.388}, "sites": [["Cu", "3a", 0, 0, 0], ["In", "3b", 0, 0, 0.5], ["O", "6c", 0, 0, 0.1061]]}}, "values": {"volume_Å3_per_atom": 14.44, "density_g_per_cm3": 6.05, "formation_energy_eV_per_atom": -1.156, "band_gap_eV": 0.28, "least_direct_gap_eV": 0.65, "magnetic_order": "none"}, "measured": ["Measured at an unlisted temperature: a = 3.292 Å and c = 17.388 Å (Shimode et al., Journal of Solid State Chemistry 151, 16, 2000; COD 1521924). The relaxed volume is 6.2% larger. In the measured cell, the relaxed fractional coordinates put every atom within 0.01 Å of its measured place."], "notes_on_the_results": {"notes": ["Relaxed CuInO₂: space group R-3m, 4 atoms in the primitive cell, 14.44 Å³ per atom, 6.05 g/cm³", "Neighbours: Cu has 2 O at 1.86 Å (180° apart). In has 6 O at 2.22 Å [InO₆ octahedron, angles 81 to 99°]. O has 1 Cu at 1.86 Å and 3 In at 2.22 Å. The shortest Cu–Cu distance is 3.37 Å, In–In 3.37 Å and Cu–In 3.52 Å.", "Formation energy: −1.156 eV per atom, from fcc Cu (space group Fm-3m), tetragonal In (space group I4/mmm) and O₂ molecules.", "Magnetism: no moments. No lower state came from starting with parallel or opposed spins.", "Band gap (BEEF-vdW): 0.28 eV, indirect, from a point near k = (0.31, 0.31, 1.5) to Γ. The least direct gap is 0.65 eV, at Γ. Here k is in the reciprocal axes of the conventional cell."]}, "run_times": {"this_calculation": ["VASP, BEEF-vdW single point, 6 runs: from 16 s (4 atoms, 100 k-points, spin-polarised, light settings) to 68 s (8 atoms, 100 k-points, spin-polarised, light settings) on 16 vCPUs, summing to 3.2 min.", "The learned potential PET-OMat, finite-difference Hessian to precondition DFT's relaxation (4 atoms): 10 s on 4 vCPUs (AMD EPYC).", "VASP, BEEF-vdW relaxation (4 atoms, 196 k-points, 3 steps): 38 s on 16 vCPUs (AMD EPYC).", "VASP, BEEF-vdW single point with band energies (4 atoms, 400 k-points, bands at 241 k-points): 69 s on 16 vCPUs (AMD EPYC).", "Together these used 81 vCPU-minutes."]}}